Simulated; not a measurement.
{"series": "CCHCCHCO*, on the clean faces of conductors", "what_changes": "the face", "about": "These values are gathered from the members' own records, and the series may have further members that aren't given here. A pair of members is compared in the methods that have both. The methods disagree on it if two put it in opposite orders, each by more than any stated margin, and it's otherwise too close to tell if one is within that margin. Signs are counted likewise. A percentage is null where the mean size is within the margin. Agreement between methods doesn't show that they're right.", "quantities": [{"quantity": "the energy of 5 CH4(g) + H2O(g) → CCHCCHCO* + 10 H2(g), in eV", "methods_and_checks": ["Plane-wave PAW DFT. rev-vdW-DF2 made the structures and vibrations, from starts that learned potentials proposed, and r²SCAN+rVV10, optB88-vdW and RPBE are single points on those structures. optB88-vdW is close kin to rev-vdW-DF2, so their agreement shows little, and RPBE has no dispersion, so it binds large fragments too weakly. A star marks what is adsorbed. Each fragment is alone in its cell on a clean face, where a film that grows is crowded and rough. Energies are electronic, with no zero-point energy unless they say so. Against 9 binding energies of H, O and small molecules on Ru, Rh and Ir, derived from measurements, the mean absolute error was 0.33 eV (29% of the mean size) in rev-vdW-DF2, 0.49 (43%) in r²SCAN+rVV10, 0.33 (29%) in optB88-vdW and 0.29 (25%) in RPBE. In rev-vdW-DF2, all of them were too strong. RPBE's error is mostly that of NH₃ and two alkanes, which it binds too weakly or not at all. In rev-vdW-DF2, 7 differences between them of over 0.2 eV (0.61 on average) were 25% off, and 100% had the right sign. So rev-vdW-DF2 missed our pass mark (0.2 eV and 25%, with differences under 50% off and 85% right in sign). Trends between faces are barely tested. No measured case had a halogen, a precursor or a large ligand, or was on Mo or a compound."], "members": [{"member": "Co(0001)", "note": "It changes the cell's moment by -3.8 μB in rev-vdW-DF2, but by -1.6 in r²SCAN+rVV10, so their magnetic states may differ.", "rev-vdW-DF2": 6.21, "r²SCAN+rVV10": 7.48, "optB88-vdW": 6.29, "RPBE": 8.49}, {"member": "Ir(111)", "rev-vdW-DF2": 5.49, "r²SCAN+rVV10": 6.03, "optB88-vdW": 5.61, "RPBE": 7.36}, {"member": "Ni(111)", "rev-vdW-DF2": 6.35, "r²SCAN+rVV10": 7.02, "optB88-vdW": 6.39, "RPBE": 8.47}, {"member": "Rh(111)", "rev-vdW-DF2": 5.59, "r²SCAN+rVV10": 6.08, "optB88-vdW": 5.72, "RPBE": 7.71}, {"member": "Ru(0001)", "rev-vdW-DF2": 4.8, "r²SCAN+rVV10": 5.39, "optB88-vdW": 4.95, "RPBE": 6.91}], "agreement": {"margin": 0.05, "all methods but RPBE": {"on_each_member's_sign": {"agree": 5, "disagree": 0}, "on_each_pair's_order": {"agree": 8, "disagree": 1, "too_close_to_tell": 1}}, "all methods": {"on_each_member's_sign": {"agree": 5, "disagree": 0}, "on_each_pair's_order": {"agree": 8, "disagree": 1, "too_close_to_tell": 1}}, "r²SCAN+rVV10 against rev-vdW-DF2": {"on_each_member's_sign": {"agree": 5, "disagree": 0}, "on_each_pair's_order": {"agree": 8, "disagree": 1, "too_close_to_tell": 1}, "mean_difference": 0.712, "mean_absolute_difference_as_percent_of_the_mean_size": 12.5, "mean_absolute_difference_in_changes_between_members_as_percent_of_their_mean_size": 44.2}, "optB88-vdW against rev-vdW-DF2": {"on_each_member's_sign": {"agree": 5, "disagree": 0}, "on_each_pair's_order": {"agree": 10, "disagree": 0}, "mean_difference": 0.104, "mean_absolute_difference_as_percent_of_the_mean_size": 1.8, "mean_absolute_difference_in_changes_between_members_as_percent_of_their_mean_size": 7.1}, "RPBE against rev-vdW-DF2": {"on_each_member's_sign": {"agree": 5, "disagree": 0}, "on_each_pair's_order": {"agree": 9, "disagree": 0, "too_close_to_tell": 1}, "mean_difference": 2.1, "mean_absolute_difference_as_percent_of_the_mean_size": 36.9, "mean_absolute_difference_in_changes_between_members_as_percent_of_their_mean_size": 21.7}}}]}